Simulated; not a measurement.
{"formula": "La4PSe3", "space_group": "Cmmm", "property": "surface energy and work function", "of": {"face": "(1 1 0)", "termination": "half a plane of Se, with 2 La at 1.83 Å beneath it as cut"}, "method": {"name": "r²SCAN+rVV10 on a slab", "program": "dft", "known_error": "In our r²SCAN tests, work functions were 0.2 eV too low on average and up to 0.7 (37 faces of 16 crystals), and five elements' mean surface energies within 21% of measurement; compounds' are untested."}, "notes": ["The surface stress is rough: in our test on one face of a metal, it went from 0.8 to 1.9 N/m with the mesh and the thickness.", "The cut leaves half of one plane on each side, and a face that ends in a whole plane can have very different values.", "The cut breaks 18.8 La–Se (3.04 to 3.14 Å) bonds per nm², for the two new faces together.", "The slab is bare and stoichiometric. A learned potential (PET-OMat) chose its cut and starting positions, from which r²SCAN+rVV10 relaxed it. A reconstruction may have been missed, and no other thickness was tried."], "structure": {"cell": {"a": 8.618, "b": 12.162, "c": 4.277}, "sites": [["La", "4g", 0.2636, 0, 0], ["La", "4j", 0, 0.2581, 0.5], ["P", "2c", 0.5, 0, 0.5], ["Se", "2d", 0, 0, 0.5], ["Se", "4e", 0.25, 0.25, 0]], "relaxed_in": "r²SCAN+rVV10", "starting_structure": "a calculated one from the Open Quantum Materials Database", "slab": {"atoms": 32, "thickness_A": 14.1, "surface_cell": {"a": 7.45, "b": 8.55, "gamma": 90.0}}}, "values": {"surface_energy_J_per_m2": 1.28, "work_function_eV": 4.06, "tensile_surface_stress_averaged_over_directions_N_per_m": 0.4, "outer_atoms_move_out_from_slab_middle_A": {"Se": -0.15}}, "ground_state": {"method": "r²SCAN+rVV10", "program": "dft", "energy_above_hull_meV_per_atom": 2, "magnetic_order": "none"}, "notes_on_the_results": {"notes": ["Another cut of this face gives 1.45 J/m², as the mean of its two sides."]}, "run_times": {"this_property": ["The learned potential PET-OMat, first guess at the structure, which DFT may not use (8 atoms): 9 s on 4 vCPUs (AMD EPYC).", "The learned potential PET-OMat, screening and relaxations of candidate slabs, 3 runs (at most 112 atoms): from 26 s (1 face) to 2.8 min (13 faces) on 16 vCPUs, summing to 3.8 min.", "r²SCAN+rVV10 relaxation in a fixed cell, 4 runs (cell with vacuum): from 26 s (16 atoms, 45 k-points, 5 steps) to 1.9 min (32 atoms, 25 k-points, 5 steps) on 16 vCPUs, summing to 4.2 min.", "r²SCAN+rVV10 single point, 8 runs: from 18 s (8 atoms, 1,040 k-points) to 2.1 min (32 atoms, 56 k-points, cell with vacuum) on 16 vCPUs, summing to 7.4 min.", "Together these used 4.1 vCPU-hours.", "These runs were for 4 cuts of its faces together."]}}